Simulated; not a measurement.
{"formula": "Mg4ZnSe5", "space_group": "R3m", "property": "shifts of the vibrations at Γ with pressure", "method": {"name": "harmonic modes at Γ, from force constants by displacements in r²SCAN+rVV10, in cells with 2% less and more volume, with the shape and atoms relaxed", "program": "The DFT code, with our own scripts for the modes and their slopes", "known_error": "In our tests on 14 insulators without moments, half of 62 measured slopes, all under 10 cm⁻¹ per GPa, were met within 0.4, and nine in ten within 1.1."}, "notes": ["A Grüneisen parameter is −d ln ν/d ln V, and a slope is that times the frequency over the bulk modulus, both at zero pressure and 0 K.", "Under 50 cm⁻¹ neither a Grüneisen parameter nor a slope counts as a value, since a small error in the forces can change them much.", "In our tests, two codes' Grüneisen parameters differed by up to 0.15 for lines above 170 cm⁻¹, and mostly by up to 0.4 for those from 90 to 150, and none under 90 was compared. For a line near 90 cm⁻¹ that pressure softens fast, they were −5.9 and −4.4.", "Polar modes are taken at their transverse frequencies.", "The remaining notes are on the crystal's structure and ground state.", "The gap in r²SCAN+rVV10 is typically 20 to 30% too narrow, by our tests."], "values": {"highest_mode_slope_cm-1_per_GPa": 7.2, "highest_mode_gruneisen_parameter": 1.13, "least_gruneisen_parameter_of_modes_from_50_cm-1": -2.0, "modes": [{"frequency_cm-1": 33, "symmetry": "E", "allowed_in": "Raman and infrared", "gruneisen_parameter": null, "slope_cm-1_per_GPa": null, "kinetic_energy_and_motion": "Se 67%, Zn 19%"}, {"frequency_cm-1": 38, "symmetry": "E", "allowed_in": "Raman and infrared", "gruneisen_parameter": null, "slope_cm-1_per_GPa": null, "kinetic_energy_and_motion": "Se 76%, Mg 23%"}, {"frequency_cm-1": 52, "symmetry": "E", "allowed_in": "Raman and infrared", "gruneisen_parameter": -2.0, "slope_cm-1_per_GPa": -1.9, "kinetic_energy_and_motion": "Se 73%, Mg 20%"}, {"frequency_cm-1": 55, "symmetry": "E", "allowed_in": "Raman and infrared", "gruneisen_parameter": -1.7, "slope_cm-1_per_GPa": -1.8, "kinetic_energy_and_motion": "Se 70%, Mg 19%"}, {"frequency_cm-1": 89, "symmetry": "A1", "allowed_in": "Raman and infrared", "gruneisen_parameter": 1.0, "slope_cm-1_per_GPa": 1.7, "kinetic_energy_and_motion": "Se 68%, Zn 22%"}, {"frequency_cm-1": 100, "symmetry": "A1", "allowed_in": "Raman and infrared", "gruneisen_parameter": 1.0, "slope_cm-1_per_GPa": 1.9, "kinetic_energy_and_motion": "Se 81%, Mg 19%"}, {"frequency_cm-1": 157, "symmetry": "A1", "allowed_in": "Raman and infrared", "gruneisen_parameter": 0.8, "slope_cm-1_per_GPa": 2.5, "kinetic_energy_and_motion": "Se 82%"}, {"frequency_cm-1": 167, "symmetry": "A1", "allowed_in": "Raman and infrared", "gruneisen_parameter": 0.8, "slope_cm-1_per_GPa": 2.5, "kinetic_energy_and_motion": "Se 93%"}, {"frequency_cm-1": 178, "symmetry": "E", "allowed_in": "Raman and infrared", "gruneisen_parameter": 2.24, "slope_cm-1_per_GPa": 7.5, "kinetic_energy_and_motion": "Zn 51%, Se 49%; stretches Zn–Se"}, {"frequency_cm-1": 220, "symmetry": "A1", "allowed_in": "Raman and infrared", "gruneisen_parameter": 1.23, "slope_cm-1_per_GPa": 5.0, "kinetic_energy_and_motion": "Zn 51%, Se 46%; stretches Zn–Se"}, {"frequency_cm-1": 280, "symmetry": "E", "allowed_in": "Raman and infrared", "gruneisen_parameter": 1.61, "slope_cm-1_per_GPa": 8.4, "kinetic_energy_and_motion": "Mg 77%, Se 23%; stretches Mg–Se"}, {"frequency_cm-1": 281, "symmetry": "E", "allowed_in": "Raman and infrared", "gruneisen_parameter": 1.55, "slope_cm-1_per_GPa": 8.1, "kinetic_energy_and_motion": "Mg 77%, Se 23%; stretches Mg–Se"}, {"frequency_cm-1": 282, "symmetry": "E", "allowed_in": "Raman and infrared", "gruneisen_parameter": 1.52, "slope_cm-1_per_GPa": 8.0, "kinetic_energy_and_motion": "Mg 77%, Se 23%; stretches Mg–Se"}, {"frequency_cm-1": 289, "symmetry": "E", "allowed_in": "Raman and infrared", "gruneisen_parameter": 1.48, "slope_cm-1_per_GPa": 8.0, "kinetic_energy_and_motion": "Mg 76%, Se 24%; stretches Mg–Se"}, {"frequency_cm-1": 289, "symmetry": "A1", "allowed_in": "Raman and infrared", "gruneisen_parameter": 1.52, "slope_cm-1_per_GPa": 8.2, "kinetic_energy_and_motion": "Mg 79%, Se 19%; stretches Mg–Se"}, {"frequency_cm-1": 319, "symmetry": "A1", "allowed_in": "Raman and infrared", "gruneisen_parameter": 1.22, "slope_cm-1_per_GPa": 7.3, "kinetic_energy_and_motion": "Mg 94%; stretches Mg–Se"}, {"frequency_cm-1": 331, "symmetry": "A1", "allowed_in": "Raman and infrared", "gruneisen_parameter": 1.16, "slope_cm-1_per_GPa": 7.2, "kinetic_energy_and_motion": "Mg 84%, Se 15%; stretches Mg–Se"}, {"frequency_cm-1": 339, "symmetry": "A1", "allowed_in": "Raman and infrared", "gruneisen_parameter": 1.13, "slope_cm-1_per_GPa": 7.2, "kinetic_energy_and_motion": "Mg 81%, Se 19%; stretches Mg–Se"}], "bulk_modulus_GPa": 53, "percent_change_of_axes_for_1_percent_of_volume": {"a": 0.34, "c": 0.32}}, "structure": {"cell": {"a": 4.146, "c": 50.966}, "sites": [["Mg", "3a", 0, 0, 0], ["Mg", "3a", 0, 0, 0.1979], ["Mg", "3a", 0, 0, 0.4011], ["Mg", "3a", 0, 0, 0.5989], ["Zn", "3a", 0, 0, 0.7994], ["Se", "3a", 0, 0, 0.1475], ["Se", "3a", 0, 0, 0.3508], ["Se", "3a", 0, 0, 0.5486], ["Se", "3a", 0, 0, 0.7514], ["Se", "3a", 0, 0, 0.9497]], "relaxed_in": "r²SCAN+rVV10", "starting_structure": "a calculated one from the Alexandria database"}, "ground_state": {"method": "r²SCAN+rVV10", "program": "dft", "energy_above_hull_meV_per_atom": 30, "magnetic_order": "none"}, "notes_on_the_results": {"notes": ["A separate calculation of its harmonic spectrum, by frozen waves, found no imaginary mode at its own wavevectors."]}, "run_times": {"this_property": ["r²SCAN+rVV10 relaxation in a fixed cell, 5 runs (10 atoms, 196 k-points): from 8 s (1 step) to 22 s (4 steps) on 16 vCPUs (AMD EPYC), summing to 65 s.", "r²SCAN+rVV10 finite-difference Γ-point phonons with their ground state, 3 runs (10 atoms, 100 k-points): 72 s to 1.9 min each on 16 vCPUs (AMD EPYC), summing to 4.5 min.", "Together these used 89 vCPU-minutes."]}}